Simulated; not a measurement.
{"formula": "Ca2B5O9Cl·H2O", "space_group": "Cc", "property": "orbital make-up of the electronic states", "method": {"name": "r²SCAN, with Löwdin's projections of the states", "program": "our DFT code", "known_error": "In our tests on 61 crystals, our DFT code and VASP agreed within 0.05 eV on a centre and 1 point on a share nine times in ten, but another choice of orbitals often changes a share by 10 to 60% of itself, and typically moves a centre by 0.1 eV, or by 0.3 for an early metal's d and 0.7 for a metal's p."}, "notes": ["Our DFT code projects the states on free atoms' orbitals, made orthogonal by Löwdin's method, and our own script averages over energy, so counts and shares are approximate.", "A shell's centre is the mean energy of the middle 80% of its filled states, over all its element's atoms, and its marks are the means around their 10% and 90% points. Its count includes its share of the bonds, so a formally empty shell has one too.", "What a shell has below the lowest energy that is counted, as in the 2s bands of N, O and F, is left out, so its count can be short.", "Energies are from the valence-band top, and states are counted down to −12 eV. A shell may have gaps between its marks, so its centre is a mean and needn't be a level. Weight in a distant band can pull a mark far out, and the centre too.", "The shares of the highest filled and the lowest empty state are means over any states that are degenerate with them. Those within 0.3 eV can differ, since a flatter band nearby can outweigh that state.", "The empty d shell of Ca is projected on for the shares, and not for the counts.", "The d shell of Ca is wide enough to take in part of the neighbours' states, so its weight in the filled states can be too high.", "The remaining notes are on the crystal's structure and ground state.", "The gap in r²SCAN is typically 20 to 30% too narrow, by our tests."], "caution": "Some of these results are doubtful; see the notes after them.", "values": {"filled_shells": {"H 1s": {"electrons_per_atom": 0.4, "centre_eV": -7.11, "lower_mark_eV": -7.6, "upper_mark_eV": -4.1}, "B 2p": {"electrons_per_atom": 1.1, "centre_eV": -5.09, "lower_mark_eV": -7.5, "upper_mark_eV": -2.3}, "O 2p": {"electrons_per_atom": 5.0, "centre_eV": -3.07, "lower_mark_eV": -7.3, "upper_mark_eV": -0.5}, "Cl 3p": {"electrons_per_atom": 5.7, "centre_eV": -1.49, "lower_mark_eV": -2.3, "upper_mark_eV": -0.9}}, "shares_within_0.3_eV_of_the_valence_band_top_percent": {"O 2p": 95, "Cl 3p": 1, "Ca 3d": 1, "B 2p": 1, "the rest": 2}, "shares_within_0.3_eV_of_the_conduction_band_bottom_percent": {"H 1s": 15, "Ca 3d": 13, "O 2p": 3, "B 2p": 2, "the rest": 66}, "shares_of_the_highest_filled_state_percent": {"O 2p": 97, "B 2p": 1, "Ca 3d": 1, "the rest": 1}, "shares_of_the_lowest_empty_state_percent": {"H 1s": 15, "Ca 3d": 11, "O 2p": 2, "B 2p": 1, "the rest": 70}}, "structure": {"cell": {"a": 6.302, "b": 11.331, "c": 11.432, "beta": 89.9}, "sites": [["Ca", "4a", 0, 0.0258, 0], ["Ca", "4a", 0.1592, 0.2507, 0.725], ["H", "4a", 0.1222, 0.482, 0.2654], ["H", "4a", 0.4043, 0.0367, 0.2378], ["B", "4a", 0.0422, 0.4655, 0.9948], ["B", "4a", 0.1693, 0.2648, 0.0604], ["B", "4a", 0.2016, 0.2571, 0.2853], ["B", "4a", 0.3059, 0.2011, 0.4871], ["B", "4a", 0.4814, 0.1871, 0.9495], ["O", "4a", 0.0561, 0.4519, 0.7268], ["O", "4a", 0.0881, 0.2212, 0.5163], ["O", "4a", 0.1064, 0.4239, 0.4656], ["O", "4a", 0.2032, 0.3872, 0.0162], ["O", "4a", 0.2608, 0.1786, 0.979], ["O", "4a", 0.2741, 0.253, 0.174], ["O", "4a", 0.336, 0.0708, 0.4962], ["O", "4a", 0.3589, 0.2387, 0.3669], ["O", "4a", 0.4424, 0.2627, 0.5709], ["O", "4a", 0.499, 0.2152, 0.8198], ["Cl", "4a", 0.0547, 0.0087, 0.7499]], "relaxed_in": "r²SCAN", "starting_structure": "a measured one from the Crystallography Open Database"}, "ground_state": {"method": "r²SCAN", "program": "our DFT code", "energy_above_hull_meV_per_atom": 0, "magnetic_order": "none"}, "notes_on_the_results": {"notes": ["The rest of the states lies in shells that aren't named, such as most elements' outer s, or in no orbital, as between the atoms. At the conduction-band bottom it is so large that the named shells are a poor description. Most metals' empty p shells aren't projected on, so their neighbours' counts and shares take in part of that weight."]}, "run_times": {"this_property": ["Our DFT code, r²SCAN single point with density of states, 2 runs (40 atoms, 75 k-points, 500-point k-mesh for the density of states): 2.0 to 2.3 min each on 16 vCPUs (AMD EPYC).", "Of these, the runs added for the analysis of the shells (methods run: r²SCAN) used 32 vCPU-minutes.", "Of these, the runs added for the analysis of the band edges (methods run: r²SCAN) used 37 vCPU-minutes.", "A calculation may also rest on runs that weren't added for it."]}}